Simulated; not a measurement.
{"formula": "BaNiF4", "space_group": "Cmc2_1", "property": "altermagnetism and spin splitting", "method": {"name": "r²SCAN+U (U = 2.4 eV on Ni)", "program": "dft", "known_error": "Its classing of a given order agreed with a second analysis for all 137 antiferromagnets in our tests, so it is as sure as the calculated order and structure."}, "notes": ["The remaining notes are on the crystal's structure and ground state.", "In our tests on five chlorides and bromides, the gap in r²SCAN with a U was up to 1.5 eV too narrow. We have tested no fluoride, whose gap may be several eV too narrow.", "r²SCAN+U can choose the wrong magnetic order, or give one to a crystal that really has none."], "structure": {"cell": {"a": 4.171, "b": 14.468, "c": 5.801}, "sites": [["Ba", "4a", 0, 0.1453, 0], ["Ni", "4a", 0, 0.4117, 0.0376], ["F", "4a", 0, 0.0802, 0.542], ["F", "4a", 0, 0.3014, 0.2374], ["F", "4a", 0, 0.3317, 0.7665], ["F", "4a", 0, 0.4739, 0.3517]], "relaxed_in": "r²SCAN+U (U = 2.4 eV on Ni)", "starting_structure": "a measured one from the Crystallography Open Database"}, "values": {"is_altermagnet": false, "largest_spin_moment_within_a_sphere_μB": 1.73, "best_other_order_less_best_altermagnet_meV_per_magnetic_atom": -19}, "measured": ["Measured: ordered moment 2 μB (for Ni, approximate; moments along b axis)."], "ground_state": {"method": "r²SCAN+U", "program": "dft", "energy_above_hull_meV_per_atom": 2, "magnetic_order": "antiferromagnetic"}, "notes_on_the_results": {"notes": ["In the calculated order, spins are opposed in all of the Ni–Ni pairs at 3.87 Å and in all at 4.17 Å. The real crystal's pattern can be another.", "It isn't an altermagnet, since a translation takes one spin's atoms to the other's, which makes the two spins' bands the same at every k-point. Of the orders that were searched, the best altermagnet lies 19 meV per Ni higher. That compares the best order of each sort on the structure and k-points of the search's rougher runs, and so leaves out what each gains by relaxing."]}}